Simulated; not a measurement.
{"formula": "CsZnSnBr5", "space_group": "C2/c", "property": "electric field gradients and quadrupole couplings", "method": {"name": "r²SCAN+rVV10", "program": "dft", "known_error": "In our tests on 74 crystals, 83 quadrupole couplings of various elements lay typically 10% from the measured ones, and within 25% four times in five, though small ones can be far off."}, "notes": ["The gradients are for atoms at rest. Vzz is the tensor's principal value of largest size. A coupling is the size of eQVzz/h, for the isotope's tabulated quadrupole moment Q (Stone, IAEA, INDC(NDS)-0833, 2021). A site's number counts its element's sites in the structure's order.", "Spin–orbit coupling is left out, which can move the gradients at and beside Sn. In our tests it moved some heavy elements' by next to nothing, and Bi's in Bi₂Se₃ by over half.", "The remaining notes are on the crystal's structure and ground state.", "The gap of a halide in r²SCAN+rVV10 is typically 25 to 35% too narrow, by our tests."], "structure": {"cell": {"a": 9.655, "b": 13.015, "c": 10.278, "beta": 114.81}, "sites": [["Cs", "4e", 0, 0.3582, 0.25], ["Zn", "4e", 0, 0.6891, 0.25], ["Sn", "4a", 0, 0, 0], ["Br", "4e", 0, 0.0919, 0.25], ["Br", "8f", 0.1136, 0.2117, 0.6224], ["Br", "8f", 0.184, 0.4153, 0.9416]], "relaxed_in": "r²SCAN+rVV10", "starting_structure": "a calculated one from the Alexandria database"}, "values": {"sites": {"Cs": {"Vzz_1e21_V_per_m2": 6.39, "asymmetry": 0.45, "isotope": "133Cs", "quadrupole_coupling_size_MHz": 0.53, "highest_NQR_line_MHz": 0.111}, "Zn": {"Vzz_1e21_V_per_m2": -1.35, "asymmetry": 0.03, "isotope": "67Zn", "quadrupole_coupling_size_MHz": 3.99, "highest_NQR_line_MHz": 1.2}, "Sn": {"Vzz_1e21_V_per_m2": -10.7, "asymmetry": 0.24}, "Br1": {"Vzz_1e21_V_per_m2": 17.2, "asymmetry": 0.47, "Vzz_axis": "along c", "isotope": "79Br", "quadrupole_coupling_size_MHz": 128, "highest_NQR_line_MHz": 66.4}, "Br2": {"Vzz_1e21_V_per_m2": 23.3, "asymmetry": 0.53, "Vzz_axis": "at 15° to its shortest bond (to Zn)", "isotope": "79Br", "quadrupole_coupling_size_MHz": 174, "highest_NQR_line_MHz": 90.9}, "Br3": {"Vzz_1e21_V_per_m2": 24.9, "asymmetry": 0.39, "Vzz_axis": "at 12° to its shortest bond (to Zn)", "isotope": "79Br", "quadrupole_coupling_size_MHz": 185, "highest_NQR_line_MHz": 95.0}}}, "ground_state": {"method": "r²SCAN+rVV10", "program": "dft", "energy_above_hull_meV_per_atom": 56, "magnetic_order": "none"}, "notes_on_the_results": {"notes": ["By Löwdin's projections, Br1's p orbital along the axis of Vzz holds 1.66 electrons, and the two across it 1.86 each on average; Br2's p orbital along the axis of Vzz holds 1.73 electrons, and the two across it 1.88 each on average; Br3's p orbital along the axis of Vzz holds 1.72 electrons, and the two across it 1.89 each on average. These counts move charge from anions to cations, so they compare only between sites with like neighbours, and to about 0.03 electron. In our tests such counts followed large changes of a gradient, but not always those of about 10%."]}, "run_times": {"this_property": ["r²SCAN+rVV10 single point with electric field gradients (16 atoms, 84 k-points): 28 s on 16 vCPUs (Intel Xeon).", "r²SCAN+rVV10 single point (16 atoms, 84 k-points): 40 s on 16 vCPUs (Intel Xeon).", "Together these used 18 vCPU-minutes."]}}